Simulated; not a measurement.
{"formula": "NdY3S6", "space_group": "P2_1/m", "property": "orbital make-up of the electronic states", "method": {"name": "r²SCAN, with Löwdin's projections of the states", "program": "our DFT code", "known_error": "In our tests on 61 crystals, our DFT code and VASP agreed within 0.05 eV on a centre and 1 point on a share nine times in ten, but another choice of orbitals often changes a share by 10 to 60% of itself, and typically moves a centre by 0.1 eV, or by 0.3 for an early metal's d and 0.7 for a metal's p."}, "notes": ["Our DFT code projects the states on free atoms' orbitals, made orthogonal by Löwdin's method, and our own script averages over energy, so counts and shares are approximate.", "A shell's centre is the mean energy of the middle 80% of its filled states, over all its element's atoms, and its marks are the means around their 10% and 90% points. Its count includes its share of the bonds, so a formally empty shell has one too.", "Energies are from the valence-band top, and states are counted down to −17 eV. A shell may have gaps between its marks, so its centre is a mean and needn't be a level. Weight in a distant band can pull a mark far out, and the centre too.", "The shares of the highest filled and the lowest empty state are means over any states that are degenerate with them. Those within 0.3 eV can differ, since a flatter band nearby can outweigh that state.", "The rest of the states lies in shells that aren't named, such as most elements' outer s, or in no orbital, as between the atoms. Most metals' empty p shells aren't projected on, so their neighbours' counts and shares take in part of that weight.", "The d shells of Nd and Y are wide enough to take in part of the neighbours' states, so their weight in the filled states can be too high.", "The remaining notes are on the crystal's structure and ground state.", "Nd is calculated as trivalent, with its 4f electrons held in the core, so their moment and levels are left out. Its PAW file is pslibrary's, regenerated with an added f projector that was set by agreement with VASP.", "The gap in r²SCAN is typically 20 to 30% too narrow, by our tests."], "structure": {"cell": {"a": 11.082, "b": 3.991, "c": 11.357, "beta": 108.71}, "sites": [["Nd", "2e", 0.0484, 0.25, 0.194], ["Y", "2e", 0.1615, 0.25, 0.5862], ["Y", "2e", 0.4394, 0.25, 0.3323], ["Y", "2e", 0.6809, 0.25, 0.0024], ["S", "2e", 0.1164, 0.25, 0.9628], ["S", "2e", 0.3957, 0.25, 0.5596], ["S", "2e", 0.4773, 0.25, 0.1116], ["S", "2e", 0.7371, 0.25, 0.7731], ["S", "2e", 0.8048, 0.25, 0.2513], ["S", "2e", 0.9181, 0.25, 0.5947]], "relaxed_in": "r²SCAN", "starting_structure": "a calculated one from the Materials Project"}, "values": {"filled_shells": {"Nd 5d": {"electrons_per_atom": 1.8, "centre_eV": null, "lower_mark_eV": null, "upper_mark_eV": -1.1}, "Y 4d": {"electrons_per_atom": 1.7, "centre_eV": null, "lower_mark_eV": null, "upper_mark_eV": -1.2}, "S 3p": {"electrons_per_atom": 4.8, "centre_eV": -2.14, "lower_mark_eV": -3.5, "upper_mark_eV": -0.9}}, "shares_within_0.3_eV_of_the_valence_band_top_percent": {"S 3p": 93, "Y 4d": 3, "Nd 5d": 1, "the rest": 3}, "shares_within_0.3_eV_of_the_conduction_band_bottom_percent": {"Y 4d": 42, "Nd 5d": 41, "S 3p": 12, "the rest": 6}, "shares_of_the_highest_filled_state_percent": {"S 3p": 97, "the rest": 3}, "shares_of_the_lowest_empty_state_percent": {"Y 4d": 42, "Nd 5d": 40, "S 3p": 13, "the rest": 6}}, "ground_state": {"method": "r²SCAN", "program": "our DFT code", "energy_above_hull_meV_per_atom": 0, "magnetic_order_without_4f_moments": "none"}, "notes_on_the_results": {"notes": ["Part of Nd 5d lies far down, among the s bands, which pull its lower mark down to −10.8 eV, and can pull its centre too, which comes out at −3.23 eV, so neither is given as a value.", "Part of Y 4d lies far down, among the s bands, which pull its lower mark down to −11.7 eV, and can pull its centre too, which comes out at −3.46 eV, so neither is given as a value."]}, "run_times": {"this_property": ["Our DFT code, r²SCAN single point with density of states (20 atoms, 63 k-points, 504-point k-mesh for the density of states): 67 s on 16 vCPUs (AMD EPYC)."]}}